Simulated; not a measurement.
{"formula": "SrHfO3", "space_group": "Pnma", "property": "the band gap in LAK, TASK, mTASK or HLE17, semilocal stand-ins for a hybrid", "method": {"name": "a meta-GGA made for gaps, starting from the crystal as relaxed in r²SCAN", "program": "VASP 6.6.1", "settings": {"functional": "HLE17"}, "run_in": "HLE17", "in_general": "Each meta-GGA is self-consistent on the ground state's structure and magnetic order, without spin–orbit coupling. Against measured gaps, our mean signed errors for s–p semiconductors and for insulators over 4.5 eV were: TASK +0.1 and −0.5 eV, mTASK +0.4 and +0.5, LAK −0.2 and −2.4, HLE17 −0.3 and −1.7, and r²SCAN −0.6 and −2.5. All were low for oxides with empty d shells, and TASK averaged −0.7 in oxides and fluorides. VASP gives the levels, and our own scripts find the band edges. Any check in GPAW calls Libxc through a wrapper of our own for LAK and HLE17, and makes some of its PAW files afresh.", "caveats": ["HLE17's authors scaled its exchange and correlation empirically, partly to match semiconductors' measured band gaps, and this crystal may have been among those used."]}, "values": {"band_gap_in_HLE17_in_eV": 4.64, "excess_of_the_least_direct_gap_over_the_band_gap_in_HLE17_in_eV": 0.05}, "structure": {"cell": {"a": 5.798, "b": 8.164, "c": 5.768}, "sites": [["Sr", "4c", 0.0264, 0.25, 0.4943], ["Hf", "4a", 0, 0, 0], ["O", "4c", 0.4849, 0.25, 0.5694], ["O", "8d", 0.2176, 0.5365, 0.7175]], "relaxed_in": "r²SCAN", "starting_structure": "a calculated one from the Materials Project"}, "notes_on_the_results": {"notes": ["Band gap in HLE17, by VASP, on the structure that r²SCAN gave: 4.64 eV, indirect, from the zone-boundary point k = (0.5, 0, 0.5) to Γ. The least direct gap is 4.69 eV, at Γ. Here k is in the reciprocal axes of the conventional cell.", "Band gap in r²SCAN itself, by our DFT code in the ground state: 4.78 eV, direct, at Γ."]}, "run_times": {"this_calculation": ["VASP, HLE17 ground state and band-edge search (20 atoms, 36 k-points): 9.0 min on 16 vCPUs (AMD EPYC)."]}}